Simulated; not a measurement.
{"formula": "InMoO4", "space_group": "P-3m1", "property": "dielectric response", "method": {"name": "r²SCAN+U (U = 2.7 eV on Mo) perturbation theory, at 0 K", "program": "dft", "known_error": "In our tests against measurements, in r²SCAN without a U, electronic permittivities under 5, in transition metals' compounds, were typically 10% off (4 crystals), and static ones under 20 were 4% off (85, mostly measured at room temperature)."}, "notes": ["The indices and the reflectance, at normal incidence, hold well below the gap and above the vibrations, and the polarisability is by Clausius and Mossotti's relation. A single permittivity is a mean over directions, and the single index and the reflectance follow from the mean electronic permittivity. The principal indices are listed lowest first, and the birefringence is their spread.", "Tensors have x along a and y in the plane of a and b, and a Born tensor is that of the atom at its site's listed position, with a row for each direction of the field. An element's sites are numbered in the structure's order.", "The listed frequencies are harmonic, at Γ and transverse, with each degenerate set given once. Stability away from Γ wasn't calculated.", "The remaining notes are on the crystal's structure and ground state.", "In our tests on oxides, the gap in r²SCAN with a U missed measured ones by 0.5 eV on average, and was about as often too wide as too narrow."], "caution": "The crystal's structure or ground state is in some doubt; see the notes after the results.", "structure": {"cell": {"a": 5.861, "c": 7.31}, "sites": [["In", "1a", 0, 0, 0], ["In", "1b", 0, 0, 0.5], ["Mo", "2d", "1/3", "2/3", 0.2462], ["O", "2d", "1/3", "2/3", 1.0111], ["O", "6i", 0.1665, 0.8335, 0.3221]], "relaxed_in": "r²SCAN+U (U = 2.7 eV on Mo)", "starting_structure": "a calculated one from the Open Quantum Materials Database"}, "values": {"static_permittivity": 19.0, "electronic_permittivity": 3.46, "ionic_permittivity": 15.5, "refractive_index": 1.86, "principal_refractive_indices": [1.795, 1.894, 1.894], "birefringence": 0.099, "reflectance_below_the_gap": 0.091, "electronic_polarisability_Å3_per_formula_unit": 11.7, "static_permittivity_tensor": [[17.6, 0, 0], [0, 17.6, 0], [0, 0, 21.8]], "electronic_permittivity_tensor": [[3.59, 0, 0], [0, 3.59, 0], [0, 0, 3.22]], "born_charges_e": [{"site": "In1", "mean": 1.92, "tensor": [[1.82, 0, 0], [0, 1.82, 0], [0, 0, 2.13]]}, {"site": "In2", "mean": 4.58, "tensor": [[4.56, 0, 0], [0, 4.56, 0], [0, 0, 4.61]]}, {"site": "Mo", "mean": 3.89, "tensor": [[4.28, 0, 0], [0, 4.28, 0], [0, 0, 3.11]]}, {"site": "O1", "mean": -1.17, "tensor": [[-0.69, 0, 0], [0, -0.69, 0], [0, 0, -2.12]]}, {"site": "O2", "mean": -1.99, "tensor": [[-3.02, 1.32, 0.81], [1.32, -1.5, -0.47], [0.65, -0.37, -1.45]]}], "infrared_active_frequencies_cm-1": [27, 41, 108, 195, 221, 285, 299, 349, 831, 891, 971], "permittivity_that_each_adds": [6.19, 5.61, 1.21, 1.15, 0.13, 0.05, 0.31, 0.02, 0.69, 0.13, 0.0], "other_optical_frequencies_cm-1": [32, 44, 104, 139, 150, 314, 332, 338, 786, 943, 978], "highest_polar_longitudinal_frequency_cm-1": 971}, "ground_state": {"method": "r²SCAN+U", "program": "dft", "energy_above_hull_meV_per_atom": 157, "magnetic_order": "none"}, "notes_on_the_results": {"notes": ["Of the 15.5 that the ions add to the mean permittivity, 6.19 comes from the vibration at 27 cm⁻¹ (kinetic energy 84% In) and 5.61 from that at 41 cm⁻¹ (76% In, 13% O and 11% Mo). The polar vibrations' mean frequency, weighted by what each adds and taken over inverse squares, is 36 cm⁻¹.", "The lowest optical vibration's kinetic energy is 84% In, and the highest one's 100% O.", "The structure's symmetry forbids piezoelectricity.", "The remaining notes are on the crystal's structure and ground state.", "Another structure of this formula, one from Alexandria in space group Cmmm, lies 149 meV per atom below the crystal."]}, "run_times": {"this_property": ["r²SCAN+U DFPT Γ-point phonons, permittivity and Born charges with their ground state (12 atoms, 4×4×4 k-mesh, further k-points of its own for the field's response): 48 s on 16 vCPUs (Intel Xeon)."]}}